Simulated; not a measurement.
{"formula": "Li3AgU2Te6", "space_group": "C2/m", "property": "band gap", "method": {"name": "HSE06, without phonons or spin–orbit coupling", "program": "dft", "known_error": "We have no test on such magnets, and in our tests on four magnetic dioxides of actinides HSE06 missed the measured gap by 0.3 eV on average."}, "notes": ["Whether the gap is direct is judged in the zone of the magnetic cell, which is twice as large as the crystal's primitive cell and folds its bands.", "Spin–orbit coupling, which is left out, splits a partly filled f shell, and may change this gap markedly.", "The remaining notes are on the crystal's structure and ground state.", "A partly filled 5f shell has several states in r²SCAN, and a calculation can end in one that is up to 0.1 eV per atom above the lowest, with another gap and another ranking of the magnetic orders.", "The ground state's moments on uranium are the spins alone, without the orbital moments that spin–orbit coupling brings. The real moments on uranium, and their order, may be quite different, or they may vanish.", "r²SCAN+rVV10 can choose the wrong magnetic order, or give one to a crystal that really has none."], "caution": "The crystal's structure or ground state is in some doubt; see the notes after the results.", "values": {"band_gap_eV": 1.29, "gap_type": "indirect", "least_direct_gap_eV": 1.35, "band_gap_with_spin_orbit_eV": null}, "structure": {"cell": {"a": 7.409, "b": 12.947, "c": 7.426, "beta": 109.47}, "sites": [["Li", "2a", 0, 0, 0], ["Li", "4g", 0, 0.33, 0], ["Ag", "2d", 0, 0.5, 0.5], ["U", "4h", 0, 0.166, 0.5], ["Te", "4i", 0.249, 0, 0.7609], ["Te", "8j", 0.2482, 0.1679, 0.2464]], "relaxed_in": "r²SCAN+rVV10", "starting_structure": "a calculated one from the Alexandria database"}, "ground_state": {"method": "r²SCAN+rVV10", "program": "dft", "energy_above_hull_meV_per_atom": 59, "band_gap_eV": 0.31, "band_gap_with_spin_orbit_eV": 0.29, "magnetic_order": "antiferromagnetic"}, "notes_on_the_results": {"notes": ["HSE06 with spin–orbit coupling isn't set up here for magnets. The change that the coupling makes in r²SCAN+rVV10 would leave a gap of 1.28 eV, but what it does to this partly filled shell there needn't hold in HSE06.", "The remaining notes are on the crystal's structure and ground state.", "The ground state's band edges weren't searched for again with spin–orbit coupling, so its gap with that may be too wide."]}, "run_times": {"this_property": ["HSE06 single point with band energies, 2 runs (24 atoms, 12 k-points, bands at 8 k-points, spin-polarised): 36 to 44 min each on 32 vCPUs (Intel Xeon).", "PBEsol+U single point, 2 runs (24 atoms, 4 k-points, spin-polarised): 20 to 84 s each on 4 vCPUs (Intel Xeon).", "PBEsol+U search for the lowest filling of the orbitals (24 atoms, 4 k-points, spin-polarised, light settings): 4.8 min on 4 vCPUs (Intel Xeon).", "Together these used 43 vCPU-hours."]}}